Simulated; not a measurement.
{"formula": "Cs2CuCdBr6", "space_group": "I4/mmm", "property": "relaxed structure and formation energy", "method": {"name": "r²SCAN+rVV10", "program": "dft"}, "notes": ["A learned potential took the relaxation's first steps, and DFT finished it. No distortion of lower symmetry was looked for, except any that an order of spins or orbitals brings, so the crystal may be unstable against one.", "The hull is built from a list of measured and predicted phases of these elements, in the same method. Most of those were relaxed by a learned potential and then loosely by DFT, which in a few left the potential's cell as it was.", "In our tests the cohesive energies of 22 transition metals missed by 0.4 eV per atom on average, and a compound carries its elements' errors in proportion.", "A label such as Br1 counts that element's sites, in the structure's order.", "The formation energy is relative to bcc Cs, fcc Cu, hcp Cd and solid Br₂.", "Our list of phases has no other structure of this formula, so none was compared.", "Its gap is called direct or indirect in the zone of the magnetic cell, which is twice as large as the crystal's primitive cell and folds its bands.", "Without a U, the gap in r²SCAN+rVV10 of a compound with moments on an open d shell can be several times too narrow.", "r²SCAN+rVV10 can choose the wrong magnetic order, or give one to a crystal that really has none."], "values": {"formation_energy_eV_per_atom": -1.28, "energy_above_hull_meV_per_atom": 27, "cohesive_energy_eV_per_atom": 2.87, "band_gap_eV": 0.47, "gap_is_direct": false, "least_direct_gap_eV": 0.73, "density_g_per_cm3": 4.87, "volume_Å3_per_atom": 31.42, "magnetic_order": "antiferromagnetic", "kind_of_order_is_decided_in_this_method": true, "net_moment_μB_per_formula_unit": 0.0, "dimensions_of_bonding": 3, "is_polar": false, "nearest_neighbours_Å": {"Cu–Br": 2.45, "Cd–Br": 2.59, "Cs–Br": 3.76}, "neighbours": {"Cs": "12 Br (4 at 3.76 and 8 at 3.85 Å) [CsBr₁₂ cuboctahedron]", "Cu": "6 Br (4 at 2.45 and 2 at 2.97 Å) [CuBr₆ octahedron, uneven bonds]", "Cd": "6 Br (2 at 2.59 and 4 at 2.87 Å) [CdBr₆ octahedron, uneven bonds]", "Br1": "1 Cd at 2.59 Å, 1 Cu at 2.97 Å (Cd–Br–Cu 180°) and 4 Cs at 3.76 Å", "Br2": "1 Cu at 2.45 Å, 1 Cd at 2.87 Å (Cu–Br–Cd 180°) and 4 Cs at 3.85 Å"}, "lowest_mixture_of_other_formulas": [{"formula": "CsCdBr3", "space_group": "P6_3/mmc", "share_of_atoms": 0.5, "formation_energy_eV_per_atom": -1.498, "structure_is_from": "the Materials Project"}, {"formula": "CsCuBr3", "space_group": "I4/mmm", "share_of_atoms": 0.5, "formation_energy_eV_per_atom": -1.117, "structure_is_by_analogy": true}], "energy_above_that_mixture_meV_per_atom": 27}, "structure": {"cell": {"a": 7.518, "c": 11.116}, "sites": [["Cs", "4d", 0, 0.5, 0.25], ["Cu", "2a", 0, 0, 0], ["Cd", "2b", 0, 0, 0.5], ["Br", "4e", 0, 0, 0.2673], ["Br", "8h", 0.2303, 0.2303, 0]], "relaxed_in": "r²SCAN+rVV10", "before_relaxation": {"source": "a calculated one from the Alexandria database", "space_group": "I4/mmm", "cell": {"a": 7.713, "c": 11.675}, "sites": [["Cs", "4d", 0, 0.5, 0.25], ["Cu", "2a", 0, 0, 0], ["Cd", "2b", 0, 0, 0.5], ["Br", "4e", 0, 0, 0.2786], ["Br", "8h", 0.2257, 0.2257, 0]]}}, "notes_on_the_results": {"notes": ["Through its 6 Br, Cu shares corners with 6 Cd. Through its 6 Br, Cd shares corners with 6 Cu. That count leaves out Cs."], "on_the_method": {"known_error": "On compounds with a large volume per atom in our tests, it missed measured formation enthalpies by 0.06 eV per atom and volumes by 1.7% on average. Its competing phases and elements may have used any of our builds. Put on one zero, their energies agreed within 0.13 meV per atom in nine of ten, but about one magnetic run in fifty ended in another state."}}, "run_times": {"relaxation_and_ground_state": ["The learned potential PET-MAD, first guess at the structure, which DFT may not use (10 atoms): 16 s on 4 vCPUs (AMD EPYC).", "r²SCAN+rVV10 single point, 6 runs (10 atoms): from 13 s (75 k-points, light settings) to 30 s (128 k-points, spin-polarised) on 4 vCPUs (Intel Xeon), summing to 1.9 min.", "r²SCAN+rVV10 single point, 4 runs (20 atoms, spin-polarised): from 12 s (32 k-points, light settings) to 20 s (64 k-points) on 16 vCPUs (Intel Xeon), summing to 58 s.", "r²SCAN+rVV10 relaxation (10 atoms, 75 k-points, spin-polarised, 6 steps): 15 s on 16 vCPUs (Intel Xeon).", "r²SCAN+rVV10 single point with band energies, 3 runs (20 atoms, 64 k-points, spin-polarised): from 27 s (bands at 31 k-points) to 52 s (bands at 59 k-points) on 16 vCPUs (Intel Xeon), summing to 1.8 min.", "Together these used 58 vCPU-minutes."]}}